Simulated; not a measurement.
{"formula": "Sr3IrGe3", "space_group": "Cmcm", "property": "Mössbauer parameters", "of": {"nucleus": "193Ir"}, "method": {"name": "r²SCAN", "program": "dft", "known_error": "These runs use's own PAW data, which differ from the ground state's."}, "notes": ["Spin–orbit coupling is left out, which can move the gradients at and beside Ir. In our tests it moved some heavy elements' by next to nothing, and Bi's in Bi₂Se₃ by over half."], "values": {"sites": {"Ir": {"isomer_shift_mm_per_s": -0.11, "quadrupole_splitting_mm_per_s": 2.95, "Vzz_1e21_V_per_m2": 17.7, "asymmetry": 0.71, "Vzz_axis": "at 89° to its shortest bond (to Ge)"}}}, "structure": {"cell": {"a": 4.356, "b": 11.321, "c": 14.09}, "sites": [["Sr", "4c", 0, 0.0125, 0.25], ["Sr", "8f", 0, 0.2712, 0.6014], ["Ir", "4a", 0, 0, 0], ["Ge", "4c", 0, 0.3088, 0.25], ["Ge", "8f", 0, 0.4411, 0.0859]], "relaxed_in": "r²SCAN", "starting_structure": "a calculated one from the Alexandria database"}, "ground_state": {"method": "r²SCAN", "program": "dft", "energy_above_hull_meV_per_atom": 90, "magnetic_order": "none"}, "notes_on_the_results": {"notes": ["The parameters are for atoms at rest. Velocities are for the γ ray of 73 keV. The splitting has the sign of eQVzz, for the ground level's tabulated quadrupole moment Q of +751 mb (Stone, IAEA, INDC(NDS)-0833, 2021).", "By Löwdin's projections in the DFT code, Ir's d orbitals hold 8.08 electrons, and dxy + dx²−y² − (dxz + dyz)/2 − dz² is −0.29, with z along the axis of Vzz. These counts move charge from anions to cations, so they compare only between sites with like neighbours, and to about 0.03 electron. A positive imbalance makes Vzz more positive, but uneven p orbitals, which aren't counted, often outweigh it.", "The isomer shift is against Ir metal, from the density at the nucleus by a straight line that is fitted to the measured shifts of 7 sites. So few sites make the known error itself unsure, and five of them are complex ions, which we calculated in salts of our own choice."]}, "run_times": {"this_property": ["r²SCAN single point with electric field gradients (14 atoms, 640 k-points): 90 s on 4 vCPUs (Intel Xeon).", "r²SCAN single point with electric field gradients on a coarser k-mesh as a check (14 atoms, 288 k-points): 75 s on 4 vCPUs (Intel Xeon).", "r²SCAN single point (14 atoms, 288 k-points): 23 s on 16 vCPUs (Intel Xeon).", "Together these used 17 vCPU-minutes."]}}